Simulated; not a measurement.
{"formula": "Ga2S3", "space_group": "P6_1", "property": "elastic stiffness", "method": {"name": "r²SCAN, from the stresses under strains of about 1% with the atoms relaxed, at 0 K", "program": "dft", "known_error": "In our tests of r²SCAN on semiconductors and insulators without moments, the bulk modulus was typically 6% from the measured one (167 crystals), and the shear modulus 4%, mostly too high (57)."}, "notes": ["The constants are the independent ones, in Voigt's notation, with x along a and y in the plane of a and b.", "The first three moduli are a polycrystal's, as Hill's means of Reuss's and Voigt's bounds, and they give the sound speeds and the Debye temperature. The hydrostatic bulk modulus is a single crystal's, in the limit of zero pressure. The minimum conductivity is Cahill's estimate of what vibrations alone would carry in the same solid fully disordered, at high temperature, and isn't the crystal's.", "An elastically stable crystal can still have unstable vibrations.", "The remaining notes are on the crystal's structure and ground state.", "The gap in r²SCAN is typically 20 to 30% too narrow, by our tests."], "structure": {"cell": {"a": 6.476, "c": 18.141}, "sites": [["Ga", "6a", 0.0055, 0.3313, 0], ["Ga", "6a", 0.018, 0.3641, 0.6636], ["S", "6a", 0.0012, 0.3455, 0.8721], ["S", "6a", 0.0149, 0.3341, 0.5363], ["S", "6a", 0.0129, 0.6743, 0.7112]], "relaxed_in": "r²SCAN", "starting_structure": "a calculated one from the Materials Cloud three-dimensional crystals database, as copied in the data set Massive Atomic Diversity"}, "values": {"bulk_modulus_GPa": 37.6, "shear_modulus_GPa": 26.7, "young_modulus_GPa": 64.7, "poisson_ratio": 0.21, "elastically_stable": true, "elastic_constants_GPa": {"C11": 63.1, "C12": 18.4, "C13": 18.6, "C33": 111, "C44": 26.8}, "density_g_per_cm3": 3.56, "hydrostatic_bulk_modulus_GPa": 36.4, "bulk_modulus_bounds_GPa": [36.4, 38.7], "shear_modulus_bounds_GPa": [26.0, 27.3], "universal_anisotropy_index": 0.31, "bulk_over_shear_modulus": 1.41, "young_moduli_along_x_y_z_GPa": [56.1, 56.1, 103], "linear_compressibilities_along_x_y_z_per_TPa": [11.1, 11.1, 5.29], "longitudinal_sound_speed_km_per_s": 4.53, "transverse_sound_speed_km_per_s": 2.74, "mean_sound_speed_km_per_s": 3.03, "debye_temperature_K": 322, "minimum_lattice_thermal_conductivity_W_per_m_K": 0.71}, "measured": ["Measured on Ga2S3 (Cc): bulk modulus 47 GPa (powder, high-pressure X-ray diffraction).", "Measured on Ga2S3 (Cc): bulk modulus 49 GPa (powder, high-pressure X-ray diffraction data of Lai et al.).", "Measured on Ga2S3 (monoclinic, wurtzite superstructure, Cc): density 3.77 g/cm³.", "Measured on Ga2S3 (Cc): density 3.7 g/cm³."], "ground_state": {"method": "r²SCAN", "program": "dft", "energy_above_hull_meV_per_atom": 0, "magnetic_order": "none"}, "run_times": {"this_property": ["r²SCAN relaxation in a fixed cell for the elastic constants, 5 runs (30 atoms, 50 k-points): from 20 s (2 steps) to 2.0 min (5 steps) on 16 vCPUs (AMD EPYC), summing to 5.7 min."]}}